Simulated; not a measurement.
{"formula": "Fe4O5", "space_group": "Cmc2_1", "property": "relaxed structure and ground state", "method": {"name": "PBE+D3", "program": "dft", "in_general": "The crystal is relaxed with density functional theory in a plane-wave PAW code, using PBE+D3, with spin. That is PBE, a GGA functional, with the D3(BJ) correction for dispersion forces. DFT starts from a learned potential's guess (PET-MAD or PET-OMat) where that lies near the starting structure, and from the starting structure too where the guess goes far. A few collinear magnetic orders are tried wherever a moment survives, and the relaxation keeps the starting symmetry unless such an order lowers it. All this is at 0 K, for perfectly ordered crystals, without zero-point energy, spin–orbit coupling or a Hubbard U.", "caveats": ["The ground state's runs didn't search the filling of the open d or f shell, so a state of lower energy, perhaps with a gap, may have been missed."]}, "caution": "Some of these results are doubtful; see the notes after them.", "values": {"volume_Å3_per_atom": 9.98, "density_g_per_cm3": 5.61, "formation_energy_eV_per_atom": -1.124, "band_gap_eV": 0.0, "magnetic_order": "antiferromagnetic", "net_spin_moment_μB_per_formula_unit": 0.0, "largest_atomic_spin_moment_μB": 3.41}, "structure": {"cell": {"a": 2.854, "b": 9.946, "c": 12.652}, "sites": [["Fe", "4a", 0, 0.0034, 0], ["Fe", "4a", 0, 0.2342, 0.3659], ["Fe", "4a", 0, 0.249, 0.629], ["Fe", "4a", 0, 0.4909, 0.2465], ["O", "4a", 0, 0.1263, 0.1938], ["O", "4a", 0, 0.1546, 0.7837], ["O", "4a", 0, 0.3381, 0.4952], ["O", "4a", 0, 0.3988, 0.1008], ["O", "4a", 0, 0.4166, 0.8813]], "relaxed_in": "PBE+D3", "starting_structure": "a measured one from the Crystallography Open Database", "before_relaxation": {"space_group": "Cmcm", "cell": {"a": 2.896, "b": 9.822, "c": 12.581}, "sites": [["Fe", "4a", 0, 0, 0], ["Fe", "4c", 0, 0.4925, 0.25], ["Fe", "8f", 0, 0.2657, 0.616], ["O", "4c", 0, 0.8236, 0.25], ["O", "8f", 0, 0.0894, 0.1423], ["O", "8f", 0, 0.354, 0.0374]]}}, "measured": ["The calculation began from the structure of COD 9017651 (Guignard and Crichton, Mineralogical Magazine 78, 361, 2014)."], "notes_on_the_results": {"notes": ["Relaxed Fe₄O₅: space group Cmc2_1, 18 atoms in the primitive cell, 9.98 Å³ per atom, 5.61 g/cm³", "The crystal began in space group Cmcm with 18 atoms in the primitive cell, and lost some of that symmetry.", "Neighbours: Fe1 has 7 O (6 at 2.13 to 2.24 and 1 at 2.74 Å) and 4 Fe (2 at 2.85, 1 at 2.91 and 1 at 2.99 Å) [1 more O at 3.12 Å]. Fe2 has 6 O (1 at 1.93, 4 at 2.08 and 1 at 2.43 Å) and 4 Fe (2 at 2.85, 1 at 2.91 and 1 at 2.97 Å) [FeO₆ octahedron, uneven bonds, angles 76 to 108°]. Fe3 and Fe4 have 6 O at 1.91 to 2.17 Å [FeO₆ octahedron, uneven bonds, angles 81 to 100°]. O1 has 6 Fe (4 at 2.06 to 2.07, 1 at 2.43 and 1 at 2.74 Å). O2, O4 and O5 have 5 Fe at 1.94 to 2.24 Å. O3 has 4 Fe (1 at 1.91, 1 at 1.93 and 2 at 2.13 Å).", "Formation energy: −1.124 eV per atom, from ferromagnetic bcc Fe (space group Im-3m) and O₂ molecules.", "D3's coefficients for Fe aren't steady in this crystal. As its lengths go from 85% to 102%, their change moves D3's energy by 56 meV per atom, by the program s-dftd3. In our tests of HSE06+D3, crystals in which it moved by over 8 meV per atom typically came out 2% larger in volume than in r²SCAN+rVV10, and others 3% smaller. So this cell and its energy may be false.", "Magnetism: antiferromagnetic, with no net moment. Spins are parallel out to 2.91 Å, and opposed in all of the Fe2–Fe4 pairs at 2.97 Å and in all of the Fe3–Fe4 pairs at 2.98 Å. The pairs that O bridges at over 140° are Fe–O–Fe at 4.08 Å (141°), all parallel; and Fe–O–Fe at 4.13 Å (153 to 175°), all opposed. The moments within atomic spheres, whose radii are about 0.4 of each atom's shortest bond and so grow with it, are Fe4 ±3.35, Fe1 ±3.41, Fe3 ±3.33, Fe2 ±3.30, O3 ±0.09, O5 ±0.13, O2 ±0.03 μB.", "This is the lowest state found from 54 collinear starts. On the structure relaxed from parallel spins, rougher runs with fewer k-points give the states these energies in meV per Fe, by the share of Fe–Fe pairs that are opposed: this order (none at 2.90 Å, 3/4 at 2.92 Å, all at 3.17 Å, 3/4 at 4.11 Å, none at 5.28 Å, half at 5.29 Å and all at 6.43 Å), −155; all at 2.90 Å, none at 2.92 Å, half at 3.17 Å, all at 4.11 Å, half at 5.28 Å, all at 5.29 Å and half at 6.43 Å, −155; none at 2.90 Å, 3/4 at 2.92 Å, all at 3.17 Å, 3/4 at 4.11 Å, none at 5.28 Å, half at 5.29 Å and half at 6.43 Å, −154; none at 2.90 Å, 3/4 at 2.92 Å, 3/4 at 3.17 Å, 3/4 at 4.11 Å, half at 5.28 Å, 3/4 at 5.29 Å and half at 6.43 Å, −145; parallel, 0. With each relaxed and with the full k-points, this state lies 200 meV per Fe below parallel spins. The list leaves out further states, from −144 up.", "By our own fit to the orders' energies, the couplings compete. So a non-collinear order, which this search leaves out, may be lower on the undistorted crystal, although this order's distortion can make up for that.", "Band gap (PBE+D3): none, so it is a metal. The density of states at the Fermi level, averaged over about 0.1 eV, is 0.40 per eV per atom."], "on_the_method": {"caveats": ["By our own fit to the orders' energies, the couplings compete. So a non-collinear order, which this search leaves out, may be lower on the undistorted crystal, although this order's distortion can make up for that.", "D3's coefficients for Fe aren't steady in this crystal. As its lengths go from 85% to 102%, their change moves D3's energy by 56 meV per atom, by the program s-dftd3. In our tests of HSE06+D3, crystals in which it moved by over 8 meV per atom typically came out 2% larger in volume than in r²SCAN+rVV10, and others 3% smaller. So this cell and its energy may be false.", "D3's coefficients change steeply with this crystal's size, which may have given it a false cell, energy, modulus or magnetic order."]}}, "run_times": {"this_calculation": ["PBE+D3 single point, 48 runs (18 atoms): from 12 s to 68 s (both of those: 120 k-points, spin-polarised, light settings) on 4 vCPUs, summing to 29 min.", "PBE+D3 single point, 13 runs (spin-polarised): from 7 s (36 atoms, 60 k-points, light settings) to 25 s (36 atoms, 240 k-points) on 16 vCPUs, summing to 3.2 min.", "PBE+D3 relaxation, 6 runs (spin-polarised): from 22 s (18 atoms, 216 k-points, 7 steps) to 85 s (18 atoms, 216 k-points, 9 steps) on 16 vCPUs, summing to 4.7 min.", "PBE+D3 single point with band energies (18 atoms, 480 k-points, bands at 341 k-points, spin-polarised): 1.8 min on 16 vCPUs (AMD EPYC).", "s-dftd3, D3 dispersion energies at several volumes (18 atoms): 1 s on 4 vCPUs (AMD EPYC).", "Together these used 4.5 vCPU-hours."]}}